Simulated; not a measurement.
{"formula": "ZnInGaO4", "space_group": "R3m", "property": "point defect", "of": {"defect": "Au on In's site"}, "method": {"name": "r²SCAN supercell at one k-point, searched from several starting structures in PBEsol, corrected for its size, and set against HSE06's band edges, with the energies of the states that are stable or nearly so from a larger supercell of 175 atoms", "program": "VASP 6.6.1, with our DFT code for the band edges and the permittivity, and pydefect 0.10.1 for the correction", "known_error": "Twenty-nine levels of Ti to Cu, nearly all in tetrahedral semiconductors, were 0.2 eV from measured ones on average, but both in gaps of over 3.5 eV were 0.8 too high; formation energies were 0.5 eV off for Schottky and Frenkel pairs, nearly all in halides, and a like calculation of neutral oxygen vacancies was 0.8 eV off; those tests had no larger supercell and no 4d or 5d guest."}, "notes": ["Charges from +2 to −2 were calculated, in a supercell of 63 atoms whose images lie 9.9 Å apart. There, at one mean-value k-point, away from Γ, VASP relaxed 28 defect structures with PBEsol, and then, with r²SCAN, the best at each charge that the defect held. A relaxation stops, often at its first step in the second functional, once it is predicted to gain under 4 meV more in the first or 8 meV in the second, and that gain is counted. One that runs out of steps may have up to 50 meV left. The size correction (after Kumagai and Oba) uses a static permittivity of 9.4 to 13.0 by axis.", "Where Au has a partly filled d or f shell, its levels are less sure, since r²SCAN misplaces such a shell.", "Spin–orbit coupling is left out, though it is strong in the 5d shell of Au, so any level or spin that involves that shell is less sure.", "The remaining notes are on the crystal's structure and ground state.", "The gap of an oxide of Zn, Cd, In or tetravalent Sn in r²SCAN is often half the real one."], "caution": "Some of these results are doubtful; see the notes after them.", "values": {"host_band_gap_eV": 3.01, "stable_charges": [2, 1, 0, -1], "transition_levels": [{"charges": "+2/+1", "above_valence_band_eV": 1.3, "below_conduction_band_eV": 1.71}, {"charges": "+1/0", "above_valence_band_eV": 1.73, "below_conduction_band_eV": 1.28}, {"charges": "0/-1", "above_valence_band_eV": 2.82, "below_conduction_band_eV": 0.19}], "formation_energy_with_fermi_level_at_valence_band_top_eV": {"+2": -0.59, "+1": 0.7, "0": 2.43, "-1": 5.25, "-2": 8.77}, "formation_energy_with_fermi_level_in_mid_gap_eV": 2.21, "growth_for_these_energies": {"favours_the_defect": "most", "chemical_potentials_from_elements_at_0_K_eV": {"Au": 0.0, "In": -2.98}, "in_equilibrium_with": ["the phases into which the crystal would decompose, in its place", "elemental Au", "O₂ gas at 1000 K and 1 bar", "solid In₂O₃ from the Materials Project"]}, "unpaired_electrons": {"+2": 0, "+1": 1, "0": 0, "-1": 1}}, "structure": {"cell": {"a": 3.311, "c": 25.764}, "sites": [["Zn", "3a", 0, 0, 0], ["In", "3a", 0, 0, 0.2157], ["Ga", "3a", 0, 0, 0.4316], ["O", "3a", 0, 0, 0.0977], ["O", "3a", 0, 0, 0.3553], ["O", "3a", 0, 0, 0.5074], ["O", "3a", 0, 0, 0.9235]], "relaxed_in": "r²SCAN", "starting_structure": "a calculated one from the Materials Project"}, "ground_state": {"method": "r²SCAN", "program": "our DFT code", "energy_above_hull_meV_per_atom": 22, "magnetic_order": "none"}, "notes_on_the_results": {"notes": ["Aligned by the mean electrostatic potential, HSE06's valence-band top lies 0.96 eV below r²SCAN's, and its conduction-band bottom 0.29 eV above r²SCAN's, whose gap is 1.76 eV with the supercell's settings. Unless it is said below, a deep level stays put while those edges move, so its depth changes by that edge's shift.", "With r²SCAN, VASP also relaxed the states that are stable or nearly so in a larger supercell, of 175 atoms whose images lie 12.8 Å apart, and corrected them likewise. That changed their energies by −0.08 eV at +2, −0.03 eV at +1, +0.01 eV at 0 and 0.00 eV at −1. The results include those changes, while the structures, the relaxation that follows a capture and any other state's energy are the first cell's. Counting from the valence-band top, the first cell alone gave (+2/+1) at 1.25 eV; (+1/0) at 1.70 eV; (0/−1) at 2.83 eV.", "At a charge of 0, it has 4 O at 2.06 Å, where In had 6 O at 2.19 Å (of which 2 O are now 2.60 Å away). At a charge of −1, with one unpaired electron and 53% of the atoms' spin on one Au, it has 6 O at 2.21 to 2.60 Å, where In had 6 O at 2.19 Å. At a charge of +1, with one unpaired electron and 85% of the atoms' spin on one Au and two O, it has 6 O at 2.05 to 2.27 Å, where In had 6 O at 2.19 Å. At a charge of +2, it has 6 O at 2.04 Å, where In had 6 O at 2.19 Å.", "At a charge of −2 it or the atoms near it can rearrange, but the best such structure that was found misses being stable by 0.50 eV where it comes nearest: it has 4 O at 2.24 to 2.70 Å, where In had 6 O at 2.19 Å (of which 2 O are now 2.81 Å away), and lies 0.7 Å off the site.", "These energies put the crystal 22 meV per atom above its competing phases of other formulas, which is within the functional's error, so it is taken as level with them, which narrows the chemical potentials' range or fixes them.", "At a charge of +2 the defect can capture an electron from the conduction-band bottom, which frees 1.71 eV. Its luminescence isn't settled, since the run at a charge of +1 with the atoms held didn't finish.", "O₂ is taken as no richer than at 1000 K and 1 bar, and all else is at 0 K. With the Fermi level less than 0.30 eV above the valence-band top its energy is below zero, so it would form until it had pushed the Fermi level back.", "The level (0/−1) lies inside r²SCAN's own conduction band, and would leave the gap if it moved with that edge to HSE06's. Each charge's spin was chosen at a k-point that splits degenerate levels, and in PBEsol unless another came close there, so a higher one may be the true one. An electron that might trap itself beside it wasn't sought. Only the nearest neighbours are listed, so longer bonds may be left out. HSE06 often makes so wide a gap too narrow, by a few tenths of an eV or, in the widest, by over 2 eV, so levels may lie further from one edge or both than is given, and one just inside the true gap may be missed. The edges' error also passes into the formation energies of charged states, and of those with a shallow or localised carrier.", "The functionals r²SCAN and HSE06 agree that this defect can turn positive (a donor level) or negative (an acceptor level), and that it is stable at a charge of +2, +1, 0 and −1. A level counts here however deep it is, and needn't dope the crystal. Of the levels that can be compared, (+1/0) differs most: r²SCAN and HSE06 put it 57% and 49% of the way up their gaps, and differ by 8% of the gap. These results aren't independent: the hybrid starts from r²SCAN's structures and spins and tries no other charge, and r²SCAN takes HSE06's band edges. The defect wasn't calculated in DD-RSH-CAM.", "Across a series of dopants on In's site in this crystal, r²SCAN, HSE06 and DD-RSH-CAM only partly agree on the trend of the levels that all three give as values. Among 10 dopants, 23 pairs of those levels have the same charges and lie at least 5% of the gap apart in some functional, and all three put 18 of these pairs in the same order. That leaves out any level that one of them doesn't settle, on which they may agree less. On whether a dopant can turn positive, negative, both or neither anywhere in the gap, they agree for 10 of the 11 whose stable charges all three give."]}, "run_times": {"this_property": ["Our DFT code, r²SCAN single point (7 atoms, 121 k-points): 4 s on 4 vCPUs (AMD EPYC).", "Our DFT code, HSE06 single point with band energies (7 atoms, 121 k-points, bands at 3 k-points): 31 s on 16 vCPUs (AMD EPYC).", "Our DFT code, r²SCAN single point with band energies (7 atoms, 432 k-points, bands at 4 k-points): 5 s on 4 vCPUs (AMD EPYC).", "Our DFT code, r²SCAN DFPT Γ-point phonons, permittivity and Born charges with their ground state (7 atoms, 256 k-points, further k-points of its own for the field's response): 15 s on 16 vCPUs (AMD EPYC).", "pydefect, finite-size charge corrections, 32 runs: 2 to 3 s each on 4 vCPUs (AMD EPYC), summing to 85 s.", "Its runs, timed or not, include those on the perfect crystal, and any on an element, but not those behind its hull of competing phases."]}}